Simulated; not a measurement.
{"formula": "Tb4PtGa12", "space_group": "Im-3m", "property": "surface energy and work function", "of": {"face": "(1 1 1)", "terminations": ["Pt, with 3 Ga at 1.00 Å beneath it as cut", "3 Ga, with Tb4Ga6 at 0.24 Å beneath it as cut"]}, "method": {"name": "r²SCAN on a slab", "program": "our DFT code", "known_error": "In our r²SCAN tests, work functions were 0.2 eV too low on average and up to 0.7 (37 faces of 16 crystals), and five elements' mean surface energies within 21% of measurement; compounds' are untested."}, "notes": ["The surface stress is rough: in our test on one face of a metal, it went from 0.8 to 1.9 N/m with the mesh and the thickness.", "The cut breaks 18.9 Tb–Ga (3.03 to 3.06 Å), 14.1 Ga–Ga (2.75 to 3.03 Å) and 2.4 Pt–Ga (2.55 Å) bonds per nm², for the two new faces together.", "The slab's two sides differ, so its energy and stress are their means, and any pair of numbers is in the order of the terminations.", "The slab is bare and stoichiometric. A learned potential (PET-OMat) chose its cut and starting positions, from which r²SCAN relaxed it, with its middle held. A reconstruction may have been missed, and no other thickness was tried.", "The values leave out spin–orbit coupling.", "The remaining notes are on the crystal's structure and ground state.", "Tb is calculated as trivalent, with its 4f electrons held in the core, so their moment and levels are left out. Its PAW file is pslibrary's, regenerated with an added f projector that was set by agreement with VASP.", "The ground state's values with spin–orbit coupling are our DFT code's without it, plus the changes that VASP finds in r²SCAN, since our DFT code can't add it with our PAW files that hold 4f electrons in the core."], "structure": {"cell": {"a": 8.57}, "sites": [["Tb", "8c", 0.25, 0.25, 0.25], ["Pt", "2a", 0, 0, 0], ["Ga", "12d", 0.25, 0, 0.5], ["Ga", "12e", 0.2979, 0, 0]], "relaxed_in": "r²SCAN", "starting_structure": "a calculated one from the Materials Project", "slab": {"atoms": 85, "thickness_A": 12.4, "surface_cell": {"a": 12.12, "b": 12.12, "gamma": 60.0}}}, "values": {"mean_surface_energy_J_per_m2": 1.19, "work_function_eV": [4.33, 4.14], "mean_tensile_surface_stress_averaged_over_directions_N_per_m": 2.1, "outer_atoms_move_out_from_slab_middle_A": [{"Pt": -0.8}, {"Ga": 0.07}]}, "ground_state": {"method": "r²SCAN", "program": "our DFT code", "energy_above_hull_meV_per_atom": 0, "magnetic_order_without_4f_moments": "none"}, "run_times": {"this_property": ["The learned potential PET-OMat, first guess at the structure, which DFT may not use (17 atoms): 7 s on 4 vCPUs (Intel Xeon).", "The learned potential PET-OMat, screening and relaxations of candidate slabs, 4 runs: from 46 s (at most 112 atoms, 1 face) to 2.4 min (at most 112 atoms, 7 faces) on 16 vCPUs, summing to 5.2 min.", "Our DFT code, r²SCAN relaxation in a fixed cell, 5 runs (cell with vacuum): from 45 s (34 atoms, 25 k-points, 6 steps) to 8.2 min (102 atoms, 15 k-points, 8 steps) on 16 vCPUs (AMD EPYC), summing to 15 min.", "Our DFT code, r²SCAN single point, 10 runs: from 42 s (17 atoms, 784 k-points) to 6.7 min (102 atoms, 28 k-points, cell with vacuum) on 16 vCPUs (AMD EPYC), summing to 21 min.", "Together these used 11 vCPU-hours.", "These runs were for 5 cuts of its faces together."]}}